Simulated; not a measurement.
{"formula": "Nb12RuAl3", "space_group": "Pmmm", "property": "Bader charges", "method": {"name": "r²SCAN, with Bader's analysis of the density", "program": "our DFT code", "known_error": "In our tests on over 100 crystals, our DFT code's and VASP's mean charges of an element differed by 0.01 e in the median, and by about 0.3 e at most, in perchlorates, where our DFT code's match a calculation with all the electrons."}, "notes": ["Sites are numbered by element in the order of the structure's list, and are given only where an element's atoms differ by 0.05 e or more.", "A Bader charge is not an oxidation state: in a salt it's usually smaller, and in an alloy it also counts how the atoms share the space.", "Our own script averages the atoms' charges, and gives any maximum of the density on a bond between two like atoms of a non-metal or metalloid to those atoms.", "Electrons between the atoms, as in an electride, count as an atom's unless the density has a maximum there."], "structure": {"cell": {"a": 5.174, "b": 5.162, "c": 10.354}, "sites": [["Nb", "2m", 0, 0.2544, 0], ["Nb", "2n", 0, 0.2477, 0.5], ["Nb", "2s", 0.5, 0, 0.1194], ["Nb", "2s", 0.5, 0, 0.3711], ["Nb", "4x", 0.254, 0.5, 0.2468], ["Ru", "1f", 0.5, 0.5, 0], ["Al", "1h", 0.5, 0.5, 0.5], ["Al", "2q", 0, 0, 0.252]], "relaxed_in": "r²SCAN", "starting_structure": "a calculated one from the Alexandria database"}, "values": {"mean_charges_e": {"Nb": 0.21, "Ru": -1.67, "Al": -0.28}, "charges_of_unlike_sites_e": {"Nb1": 0.31, "Nb2": 0.09, "Nb3": 0.33, "Nb4": 0.11, "Nb5": 0.21}, "mean_basin_volumes_Å3": {"Nb": 17.4, "Ru": 21.1, "Al": 15.6}}, "ground_state": {"method": "r²SCAN", "program": "our DFT code", "energy_above_hull_meV_per_atom": 13, "magnetic_order": "none"}, "run_times": {"this_property": ["Our DFT code, r²SCAN single point with Bader charges (16 atoms, 320 k-points): 28 s on 16 vCPUs (Intel Xeon)."]}}